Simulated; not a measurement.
{"formula": "U3ZrSb5", "space_group": "P6_3/mcm", "property": "Bader charges", "method": {"name": "r²SCAN+rVV10, with Bader's analysis of the density", "program": "our DFT code", "known_error": "In our tests on over 100 crystals, our DFT code's and VASP's mean charges of an element differed by 0.01 e in the median, and by about 0.3 e at most, in perchlorates, where our DFT code's match a calculation with all the electrons."}, "notes": ["Sites are numbered by element in the order of the structure's list, and are given only where an element's atoms differ by 0.05 e or more.", "A Bader charge is not an oxidation state: in a salt it's usually smaller, and in an alloy it also counts how the atoms share the space.", "Our own script averages the atoms' charges, and gives any maximum of the density on a bond between two like atoms of a non-metal or metalloid to those atoms.", "Electrons between the atoms, as in an electride, count as an atom's unless the density has a maximum there.", "The values leave out spin–orbit coupling.", "The remaining notes are on the crystal's structure and ground state.", "A partly filled 5f shell has several states in r²SCAN, and a calculation can end in one that is up to 0.1 eV per atom above the lowest, with another gap and another ranking of the magnetic orders. In our tests, r²SCAN's volumes for metals with moments on uranium ran from 4% too small to 7% too large.", "DFT can miss strong correlation in the 5f bands of uranium, so the real states at the Fermi level may be quite different.", "r²SCAN+rVV10 can give a metal moments that are too large, or that the real one lacks, and can choose the wrong order."], "caution": "The crystal's structure or ground state is in some doubt; see the notes after the results.", "values": {"mean_charges_e": {"U": 1.39, "Zr": 1.25, "Sb": -1.09}, "charges_of_unlike_sites_e": {"Sb1": -0.86, "Sb2": -1.24}, "mean_basin_volumes_Å3": {"U": 22.8, "Zr": 16.0, "Sb": 29.9}}, "structure": {"cell": {"a": 9.331, "c": 6.21}, "sites": [["U", "6g", 0.3868, 0, 0.25], ["Zr", "2b", 0, 0, 0], ["Sb", "4d", "1/3", "2/3", 0], ["Sb", "6g", 0.7309, 0, 0.25]], "relaxed_in": "r²SCAN+rVV10", "starting_structure": "a calculated one from the Materials Project"}, "ground_state": {"method": "r²SCAN+rVV10", "program": "our DFT code", "energy_above_hull_meV_per_atom": 0, "magnetic_order": "antiferromagnetic", "kind_of_order_is_decided_in_this_method": false}, "notes_on_the_results": {"notes": ["The remaining notes are on the crystal's structure and ground state.", "The ground state's moments on uranium are the spins alone, without the orbital moments that spin–orbit coupling brings. The real moments on uranium, and their order, may be quite different, and in many such metals they vanish.", "The magnetic order is undecided, since the lowest states are too close to rank with confidence.", "In its magnetic order, a distortion shifts atoms by up to 0.01 Å, which is averaged out in the structure that is given."]}, "run_times": {"this_property": ["Our DFT code, r²SCAN+rVV10 single point with Bader charges (36 atoms, 144 k-points, spin-polarised): 37 min on 16 vCPUs (AMD EPYC)."]}}